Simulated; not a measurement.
{"formula": "CaPdSb2", "space_group": "Cmcm", "property": "Bader charges", "method": {"name": "r²SCAN+rVV10, with Bader's analysis of the density", "program": "our DFT code", "known_error": "In our tests on over 100 crystals, our DFT code's and VASP's mean charges of an element differed by 0.01 e in the median, and by about 0.3 e at most, in perchlorates, where our DFT code's match a calculation with all the electrons."}, "notes": ["Sites are numbered by element in the order of the structure's list, and are given only where an element's atoms differ by 0.05 e or more.", "A Bader charge is not an oxidation state: in a salt it's usually smaller, and in an alloy it also counts how the atoms share the space.", "Our own script averages the atoms' charges, and gives any maximum of the density on a bond between two like atoms of a non-metal or metalloid to those atoms.", "Electrons between the atoms, as in an electride, count as an atom's unless the density has a maximum there.", "The values leave out spin–orbit coupling."], "caution": "The crystal's structure or ground state is in some doubt; see the notes after the results.", "values": {"mean_charges_e": {"Ca": 1.44, "Pd": -0.73, "Sb": -0.36}, "charges_of_unlike_sites_e": {"Sb1": -0.67, "Sb2": -0.05}, "mean_basin_volumes_Å3": {"Ca": 15.5, "Pd": 23.1, "Sb": 30.9}}, "structure": {"cell": {"a": 4.337, "b": 18.544, "c": 4.992}, "sites": [["Ca", "4c", 0, 0.1035, 0.25], ["Pd", "4c", 0, 0.3236, 0.25], ["Sb", "4c", 0, 0.4631, 0.25], ["Sb", "4c", 0, 0.7399, 0.25]], "relaxed_in": "r²SCAN+rVV10", "starting_structure": "a guess, made by putting other elements into another crystal's structure, and relaxing or resizing it with learned potentials"}, "ground_state": {"method": "r²SCAN+rVV10", "program": "our DFT code", "energy_above_hull_meV_per_atom": 98, "magnetic_order": "none"}, "notes_on_the_results": {"notes": ["The remaining notes are on the crystal's structure and ground state.", "Another structure of this formula, one from Alexandria in space group P4/nmm, lies 58 meV per atom below the crystal."]}, "run_times": {"this_property": ["Our DFT code, r²SCAN+rVV10 single point with Bader charges (8 atoms, 450 k-points): 19 s on 16 vCPUs (Intel Xeon)."]}}